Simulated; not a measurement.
{"formula": "CoP2", "space_group": "P2_1/c", "property": "electronic permittivity and Born charges", "method": {"name": "HSE06 perturbation theory, with the ions held, on the structure from r²SCAN", "program": "dft", "known_error": "In our tests of HSE06 on 19 crystals without moments, the electronic permittivity was typically 2% from the measured one, and at worst 35% too low."}, "notes": ["The structure's stability wasn't tested in HSE06."], "caution": "Some of these results are doubtful; see the notes after them.", "structure": {"cell": {"a": 5.519, "b": 5.523, "c": 5.586, "beta": 114.34}, "sites": [["Co", "4e", 0.2279, 0.0019, 0.2123], ["P", "4e", 0.1607, 0.1279, 0.8187], ["P", "4e", 0.3424, 0.6262, 0.1327]], "relaxed_in": "r²SCAN", "starting_structure": "a measured one from the Crystallography Open Database"}, "values": {"electronic_permittivity": null, "refractive_index": null, "principal_refractive_indices": null, "birefringence": null, "reflectance_below_the_gap": null, "electronic_polarisability_Å3_per_formula_unit": null, "electronic_permittivity_tensor": null, "born_charges_e": null}, "ground_state": {"method": "r²SCAN", "program": "dft", "energy_above_hull_meV_per_atom": 0, "magnetic_order": "none"}, "notes_on_the_results": {"notes": ["The numbers that follow are only as calculated, and are too unsure to count as results. The response to a field didn't converge with the k-points of our usual mesh, and no finer one was run.", "Electronic permittivity ε∞, with the ions held: 16.25 along b, and from 17.81 to 19.41 in the plane of a and c, with a mean of 17.82. Well below the gap and above the vibrations, the mean gives a refractive index of 4.222, and the birefringence is 0.375.", "Born charges in e, as means over directions: Co −4.70 (principal values −5.56, −4.81 and −3.74), P1 +2.77 (principal values +2.10, +2.90 and +3.30), P2 +1.94 (principal values +1.64, +1.83 and +2.33).", "Where the gap without exact exchange is narrow or closed, as it is here, HSE06's electronic permittivity can be far off.", "The remaining notes are on the crystal's structure and ground state.", "Learned potentials relaxed some other structures of this formula and put them higher, and DFT didn't calculate them, so one may still be lower.", "At its size, the gap in r²SCAN is typically 20 to 40% too narrow, by our tests, and can be under half the real one."]}, "run_times": {"this_property": ["HSE06 single point (12 atoms, 48 k-points): 15 s on 16 vCPUs (AMD EPYC).", "HSE06 DFPT permittivity and Born charges with their ground state (12 atoms, 48 k-points): 19 min on 16 vCPUs (AMD EPYC).", "Together these used 5.3 vCPU-hours."]}}